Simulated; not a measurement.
{"formula": "K2PdCl4F2", "space_group": "I4/mmm", "property": "relaxed structure and formation energy", "method": {"name": "r²SCAN", "program": "dft", "known_error": "On oxides and halides in our tests, it missed measured formation enthalpies by 0.07 eV per atom and volumes by 1% on average. Its competing phases and elements may have used any of our builds. Put on one zero, their energies agreed within 0.13 meV per atom in nine of ten, but about one magnetic run in fifty ended in another state."}, "notes": ["A learned potential took the relaxation's first steps, and DFT finished it. No distortion of lower symmetry was looked for, except any that an order of spins or orbitals brings, so the crystal may be unstable against one.", "The hull is built from a list of measured and predicted phases of these elements, in the same method. Most of those were relaxed by a learned potential and then loosely by DFT, which in a few left the potential's cell as it was.", "In our tests the cohesive energies of 22 transition metals missed by 0.4 eV per atom on average, and a compound carries its elements' errors in proportion.", "The formation energy is relative to bcc K, fcc Pd (ferromagnetic in r²SCAN, unlike the real metal; the moments lower that metal by about 10 meV per Pd atom), Cl₂ molecules and F₂ molecules.", "Our list of phases has no other structure of this formula, so none was compared.", "In our tests on compounds of Rh, Ir, Pd, Pt or Au with oxygen or a halogen, the gap in r²SCAN was typically 30 to 50% narrower than HSE06's, which may itself be too wide."], "structure": {"cell": {"a": 6.748, "c": 9.105}, "sites": [["K", "4d", 0, 0.5, 0.25], ["Pd", "2a", 0, 0, 0], ["Cl", "8h", 0.2425, 0.2425, 0], ["F", "4e", 0, 0, 0.2127]], "relaxed_in": "r²SCAN", "before_relaxation": {"source": "a calculated one from the Alexandria database", "space_group": "I4/mmm", "cell": {"a": 6.803, "c": 9.498}, "sites": [["K", "4d", 0, 0.5, 0.25], ["Pd", "2a", 0, 0, 0], ["Cl", "8h", 0.2427, 0.2427, 0], ["F", "4e", 0, 0, 0.2082]]}}, "values": {"formation_energy_eV_per_atom": -1.673, "energy_above_hull_meV_per_atom": 38, "cohesive_energy_eV_per_atom": 3.09, "band_gap_eV": 1.43, "gap_is_direct": false, "least_direct_gap_eV": 1.75, "density_g_per_cm3": 2.92, "volume_Å3_per_atom": 23.04, "magnetic_order": "none", "dimensions_of_bonding": 3, "is_polar": false, "nearest_neighbours_Å": {"Pd–F": 1.94, "Pd–Cl": 2.31, "K–Cl": 3.3}, "neighbours": {"K": "8 Cl at 3.30 Å and 4 F at 3.39 Å [KCl₈F₄ cuboctahedron]", "Pd": "2 F at 1.94 Å (180° apart) and 4 Cl at 2.31 Å [PdF₂Cl₄ octahedron]", "Cl": "1 Pd at 2.31 Å and 4 K at 3.30 Å", "F": "1 Pd at 1.94 Å and 4 K at 3.39 Å"}, "lowest_mixture_of_other_formulas": [{"formula": "K2PdCl6", "space_group": "Fm-3m", "share_of_atoms": 0.667, "formation_energy_eV_per_atom": -1.398, "structure_is_from": "the Materials Project"}, {"formula": "K2PdF6", "space_group": "P-3m1", "share_of_atoms": 0.333, "formation_energy_eV_per_atom": -2.335, "structure_is_from": "the Materials Project"}], "energy_above_that_mixture_meV_per_atom": 38}, "notes_on_the_results": {"notes": ["No moments survive from a start with parallel spins.", "The band gap is indirect, from Γ to the zone-boundary point k = (0.5, 0.5, 0). The least direct gap lies at the zone-boundary point k = (0.5, 0.5, 0). Here k is in the reciprocal axes of the conventional cell."]}, "run_times": {"relaxation_and_ground_state": ["The learned potential PET-MAD, first guess at the structure, which DFT may not use (9 atoms): 9 s on 4 vCPUs (Intel Xeon).", "r²SCAN single point, 2 runs (9 atoms): 18 s (75 k-points, spin-polarised) and 18 s (192 k-points) on 4 vCPUs (Intel Xeon).", "r²SCAN relaxation (9 atoms, 75 k-points, 5 steps): 10 s on 4 vCPUs (Intel Xeon).", "r²SCAN single point with band energies, 3 runs (9 atoms, 75 k-points): from 11 s (bands at 29 k-points) to 16 s (bands at 15 k-points) on 4 vCPUs (Intel Xeon), summing to 40 s.", "Together these used 6.3 vCPU-minutes."]}}